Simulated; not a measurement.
{"formula": "SrInBr2Cl", "space_group": "P2_1/m", "property": "electric field gradients and quadrupole couplings", "method": {"name": "r²SCAN+rVV10", "program": "dft", "known_error": "In our tests on 74 crystals, 83 quadrupole couplings of various elements lay typically 10% from the measured ones, and within 25% four times in five, though small ones can be far off."}, "notes": ["The gradients are for atoms at rest. Vzz is the tensor's principal value of largest size. A coupling is the size of eQVzz/h, for the isotope's tabulated quadrupole moment Q (Stone, IAEA, INDC(NDS)-0833, 2021). A site's number counts its element's sites in the structure's order.", "Spin–orbit coupling is left out, which can move the gradients at and beside In. In our tests it moved some heavy elements' by next to nothing, and Bi's in Bi₂Se₃ by over half.", "The remaining notes are on the crystal's structure and ground state.", "The gap of a halide in r²SCAN+rVV10 is typically 25 to 35% too narrow, by our tests."], "values": {"sites": {"Sr": {"Vzz_1e21_V_per_m2": 0.49, "asymmetry": 0.44, "isotope": "87Sr", "quadrupole_coupling_size_MHz": 3.58, "highest_NQR_line_MHz": 0.588}, "In": {"Vzz_1e21_V_per_m2": 3.86, "asymmetry": 0.76, "isotope": "115In", "quadrupole_coupling_size_MHz": 72.1, "highest_NQR_line_MHz": 11.4}, "Br1": {"Vzz_1e21_V_per_m2": -3.42, "asymmetry": 0.5, "isotope": "79Br", "quadrupole_coupling_size_MHz": 25.5, "highest_NQR_line_MHz": 13.3}, "Br2": {"Vzz_1e21_V_per_m2": -1.27, "asymmetry": 0.1, "isotope": "79Br", "quadrupole_coupling_size_MHz": 9.51, "highest_NQR_line_MHz": 4.76}, "Cl": {"Vzz_1e21_V_per_m2": -0.86, "asymmetry": 0.64, "Vzz_axis": "towards a neighbouring Sr", "isotope": "35Cl", "quadrupole_coupling_size_MHz": 1.71, "highest_NQR_line_MHz": 0.911}}}, "structure": {"cell": {"a": 7.595, "b": 4.68, "c": 9.299, "beta": 87.72}, "sites": [["Sr", "2e", 0.2524, 0.25, 0.4279], ["In", "2e", 0.7812, 0.25, 0.0688], ["Br", "2e", 0.3615, 0.25, 0.1078], ["Br", "2e", 0.9795, 0.25, 0.6859], ["Cl", "2e", 0.6397, 0.25, 0.4088]], "relaxed_in": "r²SCAN+rVV10", "starting_structure": "a calculated one from the Alexandria database"}, "ground_state": {"method": "r²SCAN+rVV10", "program": "dft", "energy_above_hull_meV_per_atom": 66, "magnetic_order": "none"}, "notes_on_the_results": {"notes": ["By Löwdin's projections, Cl's p orbital along the axis of Vzz holds 1.83 electrons, and the two across it 1.83 each on average. These counts move charge from anions to cations, so they compare only between sites with like neighbours, and to about 0.03 electron. In our tests an imbalance of under 0.2 electron followed the gradient poorly."]}, "run_times": {"this_property": ["r²SCAN+rVV10 single point with electric field gradients (10 atoms, 120 k-points): 10 s on 16 vCPUs (Intel Xeon).", "r²SCAN+rVV10 single point (10 atoms, 120 k-points): 10 s on 16 vCPUs (Intel Xeon).", "Together these used 5.3 vCPU-minutes."]}}